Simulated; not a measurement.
{"formula": "BaAg6F12", "space_group": "R-3m", "property": "electronic permittivity and Born charges", "method": {"name": "HSE06 perturbation theory, with the ions held, on the structure from r²SCAN, in its magnetic order and averaged over that order's domains", "program": "dft", "known_error": "In our tests of HSE06 on 15 magnetic insulators, beside four in which it gave no value or didn't finish, the electronic permittivity was typically 6% from the measured one, and no crystal's mean error was much over 10%, except in two compounds of Eu, whose values were 20 and 51% too high, but no tested crystal had a moment on a 4d or 5d metal."}, "notes": ["The indices and the reflectance, at normal incidence, hold well below the gap and above the vibrations, and the polarisability is by Clausius and Mossotti's relation. A single permittivity is a mean over directions, and the single index and the reflectance follow from the mean electronic permittivity. The principal indices are listed lowest first, and the birefringence is their spread.", "Tensors have x along a and y in the plane of a and b, and a Born tensor is that of the atom at its site's listed position, with a row for each direction of the field. An element's sites are numbered in the structure's order.", "The remaining notes are on the crystal's structure and ground state.", "r²SCAN can choose the wrong magnetic order, or give one to a crystal that really has none."], "caution": "Some of these results are doubtful; see the notes after them.", "values": {"electronic_permittivity": 13.8, "refractive_index": 3.72, "principal_refractive_indices": [1.595, 4.41, 4.41], "birefringence": 2.816, "reflectance_below_the_gap": 0.332, "electronic_polarisability_Å3_per_formula_unit": 53.6, "electronic_permittivity_tensor": [[19.5, 0, 0], [0, 19.5, 0], [0, 0, 2.54]], "born_charges_e": [{"site": "Ag", "mean": 1.3, "tensor": [[1.45, -0.26, 1.04], [-0.26, 1.15, -0.6], [0.07, -0.04, 1.32]]}, {"site": "Ba", "mean": 3.09, "tensor": [[3.28, 0, 0], [0, 3.28, 0], [0, 0, 2.69]]}, {"site": "F1", "mean": -2.55, "tensor": [[-2.35, 0, 0], [0, -4.51, 0.53], [0, -0.14, -0.78]]}, {"site": "F2", "mean": 0.73, "tensor": [[0.63, 1.66, 0.44], [1.66, 2.54, -0.25], [-0.13, 0.07, -0.99]]}]}, "structure": {"cell": {"a": 11.187, "c": 7.666}, "sites": [["Ag", "18h", 0.1249, 0.8751, 0.6556], ["Ba", "3a", 0, 0, 0], ["F", "18f", 0.2468, 0, 0], ["F", "18h", 0.0824, 0.9176, 0.3244]], "relaxed_in": "r²SCAN", "starting_structure": "a calculated one from the Alexandria database"}, "ground_state": {"method": "r²SCAN", "program": "dft", "energy_above_hull_meV_per_atom": 16, "magnetic_order": "antiferromagnetic"}, "notes_on_the_results": {"notes": ["Those differ slightly, which adds to the error of any difference between the runs, and can by itself fail a check.", "The field's first k-mesh was too coarse, so HSE06's response is from a finer one.", "Where the gap without exact exchange is narrow or closed, as it is here, HSE06's electronic permittivity can be far off.", "The structure's stability wasn't tested in HSE06. In PBEsol+U a vibration at Γ is imaginary, at 295i cm⁻¹.", "The remaining notes are on the crystal's structure and ground state.", "In r²SCAN, a gap as narrow as this crystal's is often half the real one, or less."]}, "run_times": {"this_property": ["HSE06 single point (19 atoms, 28 k-points, spin-polarised): 79 s on 16 vCPUs (AMD EPYC).", "HSE06 DFPT permittivity and Born charges with their ground state (19 atoms, 28 k-points, spin-polarised): 50 min on 32 vCPUs (AMD EPYC).", "PBEsol+U single point, 4 runs (19 atoms, spin-polarised): from 18 s (3×3×3 k-mesh, light settings) to 26 s (28 k-points) on 4 vCPUs (AMD EPYC), summing to 86 s.", "PBEsol+U single point (19 atoms, 175 k-points, spin-polarised): 30 s on 16 vCPUs (AMD EPYC).", "PBEsol+U search for the lowest filling of the orbitals, 2 runs (19 atoms, 3×3×3 k-mesh, spin-polarised, light settings): 36 to 54 s each on 4 vCPUs (AMD EPYC).", "PBEsol+U single point with band energies, 3 runs (19 atoms, 175 k-points, spin-polarised): from 28 s (bands at 19 k-points) to 67 s (bands at 154 k-points) on 16 vCPUs (AMD EPYC), summing to 2.2 min.", "HSE06 DFPT permittivity and Born charges with their ground state (19 atoms, 5×5×5 k-mesh, further k-points of its own for the field's response, spin-polarised): 57 min on 32 vCPUs (AMD EPYC).", "Together these used 58 vCPU-hours."]}}